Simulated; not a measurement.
{"material": "Immm CsS(011) on Imma MgB₇(001)", "family": "junctions of semiconductors and insulators", "design": {"substrate": "MgB7", "film": "CsS", "fit": 1}, "method": "One abrupt interface between two stoichiometric slabs in vacuum, at 0 K, with the film strained to the substrate. Indices are on the axes of each space group's standard setting. Each crystal was relaxed beforehand in r²SCAN+rVV10 in VASP. The learned potential PET-MAD ranked its faces and endings, and with D3 chose the arrangement, and but for magnetic metals and some other magnets set the film's thinning and inner displacements and each slab's far face, which DFT holds as they are. r²SCAN+rVV10 in our DFT code (PAW, 480 eV, dipole correction) relaxed up to 6 Å on each side of the interface, and the same atoms of each slab alone, for up to three pairs of endings. The values are those of the pair with the highest work of separation less the cost of its two cuts, which is the potential's less what the bare slabs gain in DFT. Band edges are those of the unstrained bulk crystals in HSE06, plus any spin–orbit shift from r²SCAN in VASP, lined up by the atoms' potentials in each slab's middle, and followed to the interface along any field there.", "check_against_measurements": {"summary": "The valence offsets were compared with published measurements on 103 pairs, whatever face was measured, and the conduction offsets on 40, many of them derived from measured gaps. They were 0.91 and 0.93 eV off (root mean square). Half of the valence offsets were within 0.38 eV, but 19 missed by over 1 eV, and the worst by 3.9 eV. Sorted afterwards, those with a face that is said to be made neutral by a partly filled plane, or with a warning of a field, did no better than predicting no change, and those with a gap of over 6 eV were about 1.2 eV off. The work and the dipole are unchecked. About a fifth of the library was added after this comparison: most of its magnets, ordered alloys and semimetals, every crystal of over 24 atoms, and those with Pr, Nd or a noble gas.", "properties": {"valence offset": {"bar": "missed, with a mean error in a change of 0.92 eV, against a bar of 0.35 and 1.76 for predicting no change", "least_change_taken_as_resolved": "0.95 eV"}, "conduction offset": {"bar": "missed, with a mean error in a change of 0.70 eV, against a bar of 0.35 and 1.42 for predicting no change", "least_change_taken_as_resolved": "0.95 eV"}}}, "known_limit": "Our DFT code often warns that a k-mesh, which is shifted off Γ, lacks the crystal's symmetry. For 107 bulk crystals with that warning, the HSE06 gaps were within 0.1 eV of VASP's. Its effect on the slabs is untested.", "warnings": ["Only those faces of MgB₇ that have small cells were tried, so it may have one of lower energy.", "Nothing tests how far the two crystals would react in time, or whether this interface could be grown. Other faces, endings or oxygen contents can give very different values."], "caution": "Some of these results are doubtful; see the notes after them.", "substrate": {"formula": "MgB7", "space_group": "Imma", "lattice_lengths_A": [5.954, 10.416, 8.092], "face": "(001)", "cells_in_the_ending": 1, "outer_planes_before_relaxing": "Mg, B₆ at 0.7 Å, MgB₂ at 1.0 Å, B₆ at 1.7 Å (the cut goes through a plane of Mg₂, and leaves it partly filled, with Mg)", "on_the_relaxed_bare_face": "each element's outermost atom lies at a depth of 0.0 Å for Mg and 0.8 Å for B", "hse06_gap_eV": 2.15, "r2scan_rvv10_gap_without_spin_orbit_coupling_eV": 1.67, "spin_orbit_coupling_included": false, "bare_ionisation_energy_eV": 5.48, "bare_electron_affinity_eV": 3.33}, "film": {"formula": "CsS", "space_group": "Immm", "lattice_lengths_A": [5.132, 7.331, 8.886], "face": "(011)", "cells_in_the_ending": 1, "outer_planes_before_relaxing": "Cs, S at 0.5 Å, S at 2.1 Å, Cs at 2.7 Å", "on_the_relaxed_bare_face": "each element's outermost atom lies at a depth of 0.0 Å for Cs and 0.4 Å for S", "note": "The lattice lengths are the unstrained crystal's, and the bare levels the strained film's.", "hse06_gap_eV": 2.7, "r2scan_rvv10_gap_without_spin_orbit_coupling_eV": 1.91, "spin_orbit_coupling_included": true, "bare_ionisation_energy_eV": 3.45, "bare_electron_affinity_eV": 0.75}, "fit": "4 cells of CsS(011) on 2 of MgB₇(001), with [100] along [010], in 124.0 Å² and 320 atoms; the film is strained by +3.4% and +1.5% in the plane and −1.3% along its normal", "values": {"valence_offset_eV": 0.93, "conduction_offset_eV": 1.48, "work_of_separation_J_per_m2": 0.98, "shortest_distance_across_A": 1.89, "interface_dipole_eV": -1.1, "alignment": "staggered (type II), with the lower conduction edge in MgB₇ and the higher valence edge in CsS"}, "standard_errors": {}, "definitions": {"valence_offset_eV": "The film's valence edge less the substrate's.", "conduction_offset_eV": "The film's conduction edge less the substrate's.", "work_of_separation_J_per_m2": "The energy to part the interface into two relaxed slabs, with the film still strained.", "shortest_distance_across_A": "The shortest distance between an atom of the substrate and one of the film.", "interface_dipole_eV": "How far joining raises the film's levels against the substrate's, from where a common vacuum level puts them."}, "search": ["the learned potential PET-MAD, with D3's dispersion, relaxed 32 placings, and has a work of separation of 1.08 J/m² for this one", "MgB₇ ends, before relaxing and in one cell of its face, in Mg, B₆ at 0.7 Å, MgB₂ at 1.0 Å, B₆ at 1.7 Å (the cut goes through a plane of Mg₂, and leaves it partly filled, with Mg)", "CsS ends, before relaxing and in one cell of its face, in Cs, S at 0.5 Å, S at 2.1 Å, Cs at 2.7 Å"], "other_endings": [], "bonding": "shortest distance across 1.89 Å (S–B, the film's atom first); contacts within 1.17 times their covalent radii and 0.7 Å of both atoms' shortest: S–B 1.6 per nm² at 1.89 Å, S–Mg 3.2 per nm² at 2.42–2.47 Å, Cs–B 4.8 per nm² at 3.43–3.63 Å", "structure": {"cell_A": [[0.0, 10.416, 0.0], [-11.909, 0.0, 0.0], [0.0, 0.0, 51.2]], "symbols": "Mg B B B B B B Mg B B B B B B B B B B B B B B B B Mg B B B B B B Mg Mg B B B B B B Mg B B B B B B B B B B B B B B B B Mg B B B B B B Mg Mg B B B B B B Mg B B B B B B B B B B B B B B B B Mg B B B B B B Mg Mg B B B B B B Mg B B B B B B B B B B B B B B B B Mg B B B B B B Mg Mg B B B B B B Mg B B B B B B B B B B B B B B B B Mg B B B B B B Mg Mg B B B B B B Mg B B B B B B B B B B B B B B B B Mg B B B B B B Mg Mg B B B B B B Mg B B B B B B B B B B B B B B B B Mg B B B B B B Mg Mg B B B B B B Mg B B B B B B B B B B B B B B B B Mg B B B B B B Mg Cs S S Cs Cs S S Cs Cs S S Cs Cs S S Cs Cs S S Cs Cs S S Cs Cs S S Cs Cs S S Cs Cs S S Cs Cs S S Cs Cs S S Cs Cs S S Cs Cs S S Cs Cs S S Cs Cs S S Cs Cs S S Cs", "substrate_atoms": 256, "positions_from_the_learned_potential_A": [[-1.73, 2.6, 6.88], [-2.98, 0.79, 7.49], [-2.98, 4.41, 7.48], [-3.82, 9.78, 7.65], [-2.14, 5.86, 7.65], [-2.14, 9.76, 7.65], [-3.83, 5.84, 7.65], [-11.84, 7.79, 7.74], [-5.94, 3.44, 8.12], [-11.89, 1.77, 8.12], [-1.45, 0.82, 8.42], [-4.5, 4.35, 8.4], [-4.5, 0.85, 8.4], [-1.45, 4.39, 8.42], [-2.98, 8.66, 8.73], [-2.99, 6.96, 8.73], [-2.98, 1.75, 9.01], [-2.98, 3.46, 9.01], [-4.49, 9.61, 9.23], [-1.47, 6.02, 9.24], [-1.47, 9.6, 9.24], [-4.49, 6.01, 9.24], [-5.96, 6.73, 9.81], [-5.96, 8.89, 9.8], [-11.86, 2.6, 10.26], [-2.05, 0.68, 10.15], [-3.91, 4.53, 10.14], [-3.91, 0.68, 10.14], [-2.05, 4.53, 10.15], [-2.98, 9.58, 10.29], [-2.98, 6.04, 10.29], [-4.46, 7.81, 10.89], [-1.5, 7.81, 10.9], [-5.95, 6.07, 11.48], [-5.95, 9.55, 11.48], [-0.94, 4.54, 11.58], [-5.02, 0.66, 11.58], [-5.01, 4.55, 11.58], [-0.94, 0.66, 11.58], [-2.98, 2.6, 11.8], [-2.98, 8.94, 11.97], [-2.98, 6.68, 11.97], [-4.48, 6.02, 12.54], [-1.47, 9.6, 12.54], [-1.47, 6.02, 12.54], [-4.48, 9.6, 12.54], [-5.95, 3.48, 12.7], [-5.95, 1.73, 12.7], [-5.95, 6.94, 13.1], [-5.95, 8.68, 13.1], [-1.47, 4.39, 13.26], [-4.48, 0.81, 13.26], [-4.48, 4.39, 13.26], [-1.47, 0.81, 13.26], [-2.98, 1.48, 13.83], [-2.98, 3.73, 13.83], [-2.98, 7.81, 14.0], [-5.03, 5.87, 14.22], [-0.93, 9.75, 14.22], [-0.93, 5.87, 14.22], [-5.03, 9.75, 14.22], [-5.95, 4.35, 14.33], [0.0, 0.86, 14.33], [-1.49, 2.6, 14.92], [-4.47, 2.6, 14.92], [-2.98, 0.86, 15.52], [-2.98, 4.35, 15.52], [-3.9, 9.75, 15.62], [-2.05, 5.87, 15.62], [-2.05, 9.75, 15.62], [-3.9, 5.87, 15.62], [0.0, 7.81, 15.85], [-5.95, 3.73, 16.01], [-5.95, 1.48, 16.01], [-1.51, 0.81, 16.58], [-4.45, 4.39, 16.58], [-4.45, 0.81, 16.58], [-1.51, 4.39, 16.58], [-2.98, 8.68, 16.75], [-2.98, 6.94, 16.75], [-2.98, 1.73, 17.14], [-2.98, 3.48, 17.14], [-4.45, 9.6, 17.31], [-1.51, 6.02, 17.31], [-1.51, 9.6, 17.31], [-4.45, 6.02, 17.31], [-5.95, 6.68, 17.88], [-5.95, 8.94, 17.88], [-5.79, 2.59, 18.08], [-2.04, 0.66, 18.26], [-3.91, 4.54, 18.27], [-3.91, 0.67, 18.27], [-2.04, 4.54, 18.26], [-2.98, 9.56, 18.37], [-2.98, 6.07, 18.37], [-4.48, 7.82, 18.97], [-1.5, 7.81, 18.95], [-5.95, 6.04, 19.56], [-5.96, 9.58, 19.55], [-0.93, 4.53, 19.68], [-5.03, 0.68, 19.7], [-5.01, 4.52, 19.71], [-0.92, 0.69, 19.69], [-2.78, 2.6, 19.59], [-2.99, 8.91, 20.05], [-2.98, 6.73, 20.06], [-4.44, 6.02, 20.62], [-1.52, 9.64, 20.59], [-1.5, 6.0, 20.61], [-4.48, 9.62, 20.6], [-0.01, 3.47, 20.83], [-5.96, 1.74, 20.83], [-5.97, 6.95, 21.13], [-5.97, 8.68, 21.12], [-1.5, 4.36, 21.41], [-4.45, 0.84, 21.44], [-4.42, 4.36, 21.45], [-1.53, 0.89, 21.41], [-2.98, 1.78, 21.72], [-2.95, 3.44, 21.73], [-2.52, 7.86, 22.08], [-5.16, 5.79, 22.15], [-0.85, 9.84, 22.16], [-0.85, 5.82, 22.2], [-5.04, 9.71, 22.27], [-5.97, 4.36, 22.32], [-0.02, 0.85, 22.32], [-4.59, 2.62, 23.24], [-7.69, 2.6, 6.88], [-8.93, 0.79, 7.49], [-8.94, 4.41, 7.48], [-9.78, 9.78, 7.65], [-8.1, 5.86, 7.65], [-8.1, 9.76, 7.65], [-9.78, 5.84, 7.65], [-5.89, 7.79, 7.74], [-11.89, 3.44, 8.12], [-5.94, 1.77, 8.12], [-7.4, 0.82, 8.42], [-10.45, 4.35, 8.4], [-10.45, 0.85, 8.4], [-7.41, 4.39, 8.42], [-8.94, 8.66, 8.73], [-8.94, 6.96, 8.73], [-8.94, 1.75, 9.01], [-8.94, 3.46, 9.01], [-10.45, 9.61, 9.23], [-7.42, 6.02, 9.24], [-7.42, 9.6, 9.24], [-10.45, 6.01, 9.24], [-0.0, 6.73, 9.81], [-0.0, 8.89, 9.8], [-5.9, 2.6, 10.26], [-8.0, 0.68, 10.15], [-9.86, 4.53, 10.14], [-9.86, 0.68, 10.14], [-8.01, 4.53, 10.15], [-8.93, 9.58, 10.29], [-8.93, 6.04, 10.29], [-10.41, 7.81, 10.89], [-7.45, 7.81, 10.9], [-11.91, 6.07, 11.48], [-0.0, 9.55, 11.48], [-6.89, 4.54, 11.58], [-10.97, 0.66, 11.58], [-10.97, 4.55, 11.58], [-6.9, 0.66, 11.58], [-8.93, 2.6, 11.8], [-8.93, 8.94, 11.97], [-8.93, 6.68, 11.97], [-10.44, 6.02, 12.54], [-7.43, 9.6, 12.54], [-7.43, 6.02, 12.54], [-10.44, 9.6, 12.54], [0.0, 3.48, 12.7], [-11.91, 1.73, 12.7], [0.0, 6.94, 13.1], [0.0, 8.68, 13.1], [-7.43, 4.39, 13.26], [-10.44, 0.81, 13.26], [-10.44, 4.39, 13.26], [-7.43, 0.81, 13.26], [-8.93, 1.48, 13.83], [-8.93, 3.73, 13.83], [-8.93, 7.81, 14.0], [-10.98, 5.87, 14.22], [-6.88, 9.75, 14.22], [-6.88, 5.87, 14.22], [-10.98, 9.75, 14.22], [0.0, 4.35, 14.33], [-5.95, 0.86, 14.33], [-7.44, 2.6, 14.92], [-10.42, 2.6, 14.92], [-8.93, 0.86, 15.52], [-8.93, 4.35, 15.52], [-9.86, 9.75, 15.62], [-8.0, 5.87, 15.62], [-8.0, 9.75, 15.62], [-9.86, 5.87, 15.62], [-5.95, 7.81, 15.85], [0.0, 3.73, 16.01], [0.0, 1.48, 16.01], [-7.46, 0.81, 16.58], [-10.4, 4.39, 16.58], [-10.4, 0.81, 16.58], [-7.46, 4.39, 16.58], [-8.93, 8.68, 16.75], [-8.93, 6.94, 16.75], [-8.93, 1.73, 17.14], [-8.93, 3.48, 17.14], [-10.4, 9.6, 17.31], [-7.46, 6.02, 17.31], [-7.46, 9.6, 17.31], [-10.4, 6.02, 17.31], [0.0, 6.68, 17.88], [0.0, 8.94, 17.88], [-11.75, 2.62, 18.08], [-7.99, 0.66, 18.26], [-9.87, 4.54, 18.27], [-9.87, 0.67, 18.27], [-7.99, 4.55, 18.26], [-8.93, 9.55, 18.37], [-8.93, 6.07, 18.37], [-10.43, 7.81, 18.97], [-7.45, 7.81, 18.95], [-0.01, 6.04, 19.56], [-11.91, 9.59, 19.56], [-6.88, 4.52, 19.69], [-10.97, 0.68, 19.71], [-10.98, 4.53, 19.7], [-6.89, 0.68, 19.68], [-8.73, 2.6, 19.6], [-8.94, 8.9, 20.06], [-8.95, 6.71, 20.05], [-10.43, 6.01, 20.6], [-7.45, 9.63, 20.61], [-7.47, 5.99, 20.59], [-10.4, 9.6, 20.62], [-5.96, 3.43, 20.81], [-0.0, 1.78, 20.81], [-0.02, 6.94, 21.12], [-0.02, 8.67, 21.13], [-7.49, 4.32, 21.41], [-10.38, 0.85, 21.45], [-10.4, 4.37, 21.44], [-7.46, 0.85, 21.42], [-8.91, 1.78, 21.73], [-8.93, 3.43, 21.73], [-8.46, 7.75, 22.08], [-11.0, 5.91, 22.27], [-6.8, 9.8, 22.2], [-6.8, 5.78, 22.16], [-11.12, 9.83, 22.15], [-0.01, 4.39, 22.34], [-5.97, 0.81, 22.34], [-10.56, 2.6, 23.24], [-8.65, 3.96, 44.32], [-6.39, 1.35, 43.87], [-7.72, 1.35, 42.22], [-11.33, 1.35, 41.77], [-7.54, 1.36, 38.77], [-11.13, 1.4, 38.26], [-6.59, 3.93, 36.69], [-10.18, 3.96, 36.17], [-6.41, 3.96, 33.19], [-10.0, 4.0, 32.68], [-11.41, 3.93, 31.11], [-9.05, 1.36, 30.59], [-11.18, 4.87, 27.54], [-9.2, 1.97, 27.08], [-10.71, 1.99, 25.63], [-7.99, 4.5, 25.18], [-2.7, 6.56, 44.32], [-0.43, 3.95, 43.87], [-1.76, 3.96, 42.22], [-5.38, 3.96, 41.77], [-1.59, 3.96, 38.77], [-5.18, 4.0, 38.26], [-0.63, 6.53, 36.69], [-4.23, 6.56, 36.17], [-0.45, 6.57, 33.19], [-4.04, 6.61, 32.68], [-5.45, 6.53, 31.11], [-3.1, 3.96, 30.59], [-5.37, 6.33, 27.67], [-3.25, 3.27, 27.09], [-4.75, 3.24, 25.63], [-2.55, 5.97, 25.13], [-8.65, 9.16, 44.32], [-6.39, 6.56, 43.87], [-7.72, 6.56, 42.22], [-11.33, 6.56, 41.77], [-7.54, 6.57, 38.77], [-11.13, 6.61, 38.26], [-6.59, 9.13, 36.69], [-10.18, 9.17, 36.17], [-6.41, 9.17, 33.19], [-10.0, 9.21, 32.68], [-11.41, 9.13, 31.11], [-9.05, 6.56, 30.59], [-11.31, 9.36, 27.68], [-8.62, 7.2, 27.38], [-10.04, 6.77, 23.64], [-8.52, 9.67, 25.12], [-2.7, 1.35, 44.32], [-0.43, 9.16, 43.87], [-1.76, 9.16, 42.22], [-5.38, 9.16, 41.77], [-1.59, 9.17, 38.77], [-5.18, 9.21, 38.26], [-0.63, 1.32, 36.69], [-4.23, 1.36, 36.17], [-0.45, 1.36, 33.19], [-4.04, 1.4, 32.68], [-5.45, 1.32, 31.11], [-3.1, 9.17, 30.59], [-5.25, 0.39, 27.56], [-2.66, 8.46, 27.39], [-4.09, 8.87, 23.64], [-2.04, 0.72, 25.18]], "relaxed_positions_A": [[-1.73, 2.6, 6.88], [-2.98, 0.79, 7.49], [-2.98, 4.41, 7.48], [-3.82, 9.78, 7.65], [-2.14, 5.86, 7.65], [-2.14, 9.76, 7.65], [-3.83, 5.84, 7.65], [-11.84, 7.79, 7.74], [-5.94, 3.44, 8.12], [-11.89, 1.77, 8.12], [-1.45, 0.82, 8.42], [-4.5, 4.35, 8.4], [-4.5, 0.85, 8.4], [-1.45, 4.39, 8.42], [-2.98, 8.66, 8.73], [-2.99, 6.96, 8.73], [-2.98, 1.75, 9.01], [-2.98, 3.46, 9.01], [-4.49, 9.61, 9.23], [-1.47, 6.02, 9.24], [-1.47, 9.6, 9.24], [-4.49, 6.01, 9.24], [-5.96, 6.73, 9.81], [-5.96, 8.89, 9.8], [-11.86, 2.6, 10.26], [-2.05, 0.68, 10.15], [-3.91, 4.53, 10.14], [-3.91, 0.68, 10.14], [-2.05, 4.53, 10.15], [-2.98, 9.58, 10.29], [-2.98, 6.04, 10.29], [-4.46, 7.81, 10.89], [-1.5, 7.81, 10.9], [-5.95, 6.07, 11.48], [-5.95, 9.55, 11.48], [-0.94, 4.54, 11.58], [-5.02, 0.66, 11.58], [-5.01, 4.55, 11.58], [-0.94, 0.66, 11.58], [-2.98, 2.6, 11.8], [-2.98, 8.94, 11.97], [-2.98, 6.68, 11.97], [-4.48, 6.02, 12.54], [-1.47, 9.6, 12.54], [-1.47, 6.02, 12.54], [-4.48, 9.6, 12.54], [-5.95, 3.48, 12.7], [-5.95, 1.73, 12.7], [-5.95, 6.94, 13.1], [-5.95, 8.68, 13.1], [-1.47, 4.39, 13.26], [-4.48, 0.81, 13.26], [-4.48, 4.39, 13.26], [-1.47, 0.81, 13.26], [-2.98, 1.48, 13.83], [-2.98, 3.73, 13.83], [-2.98, 7.81, 14.0], [-5.03, 5.87, 14.22], [-0.93, 9.75, 14.22], [-0.93, 5.87, 14.22], [-5.03, 9.75, 14.22], [-5.95, 4.35, 14.33], [0.0, 0.86, 14.33], [-1.49, 2.6, 14.92], [-4.47, 2.6, 14.92], [-2.98, 0.86, 15.52], [-2.98, 4.35, 15.52], [-3.9, 9.75, 15.62], [-2.05, 5.87, 15.62], [-2.05, 9.75, 15.62], [-3.9, 5.87, 15.62], [0.0, 7.81, 15.85], [-5.95, 3.73, 16.01], [-5.95, 1.48, 16.01], [-1.51, 0.81, 16.58], [-4.45, 4.39, 16.58], [-4.45, 0.81, 16.58], [-1.51, 4.39, 16.58], [-2.98, 8.68, 16.75], [-2.98, 6.94, 16.75], [-2.98, 1.73, 17.14], [-2.98, 3.48, 17.14], [-4.45, 9.6, 17.31], [-1.51, 6.02, 17.31], [-1.51, 9.6, 17.31], [-4.45, 6.02, 17.31], [-5.95, 6.68, 17.88], [-5.95, 8.94, 17.88], [-5.81, 2.58, 18.07], [-2.04, 0.65, 18.26], [-3.91, 4.55, 18.27], [-3.91, 0.66, 18.28], [-2.04, 4.55, 18.26], [-2.98, 9.55, 18.37], [-2.98, 6.08, 18.37], [-4.49, 7.82, 19.0], [-1.48, 7.81, 19.0], [-5.96, 6.02, 19.57], [-5.96, 9.6, 19.58], [-0.94, 4.52, 19.67], [-5.03, 0.68, 19.71], [-5.03, 4.51, 19.7], [-0.92, 0.7, 19.69], [-2.78, 2.61, 19.62], [-2.99, 8.95, 20.04], [-2.98, 6.68, 20.04], [-4.43, 6.01, 20.64], [-1.53, 9.65, 20.62], [-1.5, 5.98, 20.61], [-4.47, 9.62, 20.63], [-0.02, 3.47, 20.82], [-5.97, 1.73, 20.82], [-5.97, 6.94, 21.15], [-5.97, 8.69, 21.15], [-1.51, 4.34, 21.4], [-4.46, 0.85, 21.46], [-4.43, 4.32, 21.45], [-1.54, 0.9, 21.42], [-2.98, 1.77, 21.73], [-2.96, 3.44, 21.73], [-2.56, 7.8, 22.05], [-5.18, 5.77, 22.15], [-0.83, 9.87, 22.18], [-0.87, 5.82, 22.25], [-5.04, 9.71, 22.28], [-5.98, 4.36, 22.32], [-0.02, 0.85, 22.32], [-4.45, 2.61, 23.33], [-7.69, 2.6, 6.88], [-8.93, 0.79, 7.49], [-8.94, 4.41, 7.48], [-9.78, 9.78, 7.65], [-8.1, 5.86, 7.65], [-8.1, 9.76, 7.65], [-9.78, 5.84, 7.65], [-5.89, 7.79, 7.74], [-11.89, 3.44, 8.12], [-5.94, 1.77, 8.12], [-7.4, 0.82, 8.42], [-10.45, 4.35, 8.4], [-10.45, 0.85, 8.4], [-7.41, 4.39, 8.42], [-8.94, 8.66, 8.73], [-8.94, 6.96, 8.73], [-8.94, 1.75, 9.01], [-8.94, 3.46, 9.01], [-10.45, 9.61, 9.23], [-7.42, 6.02, 9.24], [-7.42, 9.6, 9.24], [-10.45, 6.01, 9.24], [-0.0, 6.73, 9.81], [-0.0, 8.89, 9.8], [-5.9, 2.6, 10.26], [-8.0, 0.68, 10.15], [-9.86, 4.53, 10.14], [-9.86, 0.68, 10.14], [-8.01, 4.53, 10.15], [-8.93, 9.58, 10.29], [-8.93, 6.04, 10.29], [-10.41, 7.81, 10.89], [-7.45, 7.81, 10.9], [-11.91, 6.07, 11.48], [-0.0, 9.55, 11.48], [-6.89, 4.54, 11.58], [-10.97, 0.66, 11.58], [-10.97, 4.55, 11.58], [-6.9, 0.66, 11.58], [-8.93, 2.6, 11.8], [-8.93, 8.94, 11.97], [-8.93, 6.68, 11.97], [-10.44, 6.02, 12.54], [-7.43, 9.6, 12.54], [-7.43, 6.02, 12.54], [-10.44, 9.6, 12.54], [0.0, 3.48, 12.7], [-11.91, 1.73, 12.7], [0.0, 6.94, 13.1], [0.0, 8.68, 13.1], [-7.43, 4.39, 13.26], [-10.44, 0.81, 13.26], [-10.44, 4.39, 13.26], [-7.43, 0.81, 13.26], [-8.93, 1.48, 13.83], [-8.93, 3.73, 13.83], [-8.93, 7.81, 14.0], [-10.98, 5.87, 14.22], [-6.88, 9.75, 14.22], [-6.88, 5.87, 14.22], [-10.98, 9.75, 14.22], [0.0, 4.35, 14.33], [-5.95, 0.86, 14.33], [-7.44, 2.6, 14.92], [-10.42, 2.6, 14.92], [-8.93, 0.86, 15.52], [-8.93, 4.35, 15.52], [-9.86, 9.75, 15.62], [-8.0, 5.87, 15.62], [-8.0, 9.75, 15.62], [-9.86, 5.87, 15.62], [-5.95, 7.81, 15.85], [0.0, 3.73, 16.01], [0.0, 1.48, 16.01], [-7.46, 0.81, 16.58], [-10.4, 4.39, 16.58], [-10.4, 0.81, 16.58], [-7.46, 4.39, 16.58], [-8.93, 8.68, 16.75], [-8.93, 6.94, 16.75], [-8.93, 1.73, 17.14], [-8.93, 3.48, 17.14], [-10.4, 9.6, 17.31], [-7.46, 6.02, 17.31], [-7.46, 9.6, 17.31], [-10.4, 6.02, 17.31], [0.0, 6.68, 17.88], [0.0, 8.94, 17.88], [-11.76, 2.63, 18.07], [-8.0, 0.66, 18.26], [-9.86, 4.55, 18.28], [-9.86, 0.65, 18.27], [-8.0, 4.56, 18.26], [-8.93, 9.55, 18.37], [-8.93, 6.08, 18.37], [-10.44, 7.81, 19.01], [-7.43, 7.81, 19.0], [-0.0, 6.03, 19.58], [-11.91, 9.6, 19.57], [-6.87, 4.51, 19.69], [-10.98, 0.7, 19.71], [-10.99, 4.53, 19.71], [-6.89, 0.69, 19.67], [-8.73, 2.6, 19.63], [-8.93, 8.94, 20.04], [-8.95, 6.67, 20.04], [-10.42, 6.0, 20.63], [-7.45, 9.65, 20.62], [-7.48, 5.98, 20.62], [-10.38, 9.62, 20.64], [-5.97, 3.42, 20.81], [-0.01, 1.79, 20.81], [-0.02, 6.94, 21.15], [-0.02, 8.68, 21.15], [-7.49, 4.3, 21.42], [-10.39, 0.88, 21.45], [-10.41, 4.36, 21.46], [-7.47, 0.87, 21.4], [-8.92, 1.77, 21.73], [-8.94, 3.44, 21.73], [-8.51, 7.82, 22.05], [-11.0, 5.92, 22.28], [-6.82, 9.8, 22.25], [-6.79, 5.76, 22.18], [-11.13, 9.86, 22.15], [-0.03, 4.42, 22.34], [-5.98, 0.79, 22.34], [-10.41, 2.6, 23.33], [-8.56, 3.94, 44.44], [-6.3, 1.33, 44.0], [-7.63, 1.34, 42.35], [-11.25, 1.34, 41.9], [-7.45, 1.34, 38.9], [-11.04, 1.39, 38.38], [-6.5, 3.91, 36.81], [-10.09, 3.95, 36.3], [-6.32, 3.95, 33.31], [-9.91, 3.99, 32.8], [-11.32, 3.91, 31.23], [-8.96, 1.34, 30.72], [-11.23, 4.91, 27.75], [-9.23, 2.02, 27.15], [-10.77, 2.09, 25.71], [-7.96, 4.63, 25.35], [-2.61, 6.54, 44.44], [-0.34, 3.94, 44.0], [-1.68, 3.94, 42.35], [-5.29, 3.94, 41.9], [-1.5, 3.95, 38.9], [-5.09, 3.99, 38.38], [-0.54, 6.51, 36.81], [-4.14, 6.55, 36.3], [-0.37, 6.55, 33.31], [-3.96, 6.59, 32.8], [-5.37, 6.51, 31.23], [-3.01, 3.95, 30.72], [-5.31, 6.26, 27.87], [-3.27, 3.21, 27.15], [-4.81, 3.15, 25.71], [-2.56, 5.95, 25.24], [-8.56, 9.15, 44.44], [-6.3, 6.54, 44.0], [-7.63, 6.54, 42.35], [-11.25, 6.54, 41.9], [-7.45, 6.55, 38.9], [-11.04, 6.59, 38.38], [-6.5, 9.12, 36.81], [-10.09, 9.15, 36.3], [-6.32, 9.16, 33.31], [-9.91, 9.2, 32.8], [-11.32, 9.12, 31.23], [-8.96, 6.55, 30.72], [-11.26, 9.4, 27.87], [-8.56, 7.24, 27.47], [-10.03, 6.8, 23.64], [-8.53, 9.7, 25.22], [-2.61, 1.34, 44.44], [-0.34, 9.15, 44.0], [-1.68, 9.15, 42.35], [-5.29, 9.15, 41.9], [-1.5, 9.16, 38.9], [-5.09, 9.2, 38.38], [-0.54, 1.31, 36.81], [-4.14, 1.34, 36.3], [-0.37, 1.34, 33.31], [-3.96, 1.39, 32.8], [-5.37, 1.31, 31.23], [-3.01, 9.15, 30.72], [-5.28, 0.34, 27.75], [-2.61, 8.41, 27.48], [-4.07, 8.83, 23.64], [-2.01, 0.6, 25.35]], "largest_force_eV_per_A": 0.055}, "notes_on_the_results": {"warnings": ["Alone, the slab of MgB₇ has states deep in its gap, as a face that isn't fully reconstructed does. Its bare levels, the dipole and the work may therefore be far from a real surface's, and so may the line-up where the crystals hardly bond.", "The joined cell has rearranged, moving an atom of S in CsS by 2.0 Å, and another search could end elsewhere.", "The crystals have begun to react or mix, and the values include that. These atoms have lost at least half of their shortest bonds to their own crystal, and are bonded to the other: 2 S of CsS (from S to B).", "The calculated cell of CsS differs in shape from its measured one by over 5%, so the fit and the strains may not be the real crystal's."]}, "run_times": ["structure search with the learned potential PET-MAD and D3 (320 atoms): 1,512 s on 16 vCPUs (AMD EPYC).", "r²SCAN+rVV10 potentials and edges of a bulk crystal in our DFT code, 2 runs (4 to 32 atoms): 5 to 11 s each on 16 vCPUs (AMD EPYC, Intel Xeon).", "HSE06 band edges of a bulk crystal in our DFT code, 2 runs (4 to 32 atoms): 7 to 22 s each on 16 vCPUs (AMD EPYC, Intel Xeon).", "r²SCAN+rVV10 relaxation of a slab in our DFT code, 3 runs (64 to 320 atoms): 64 to 1,382 s each on 16 vCPUs (Intel Xeon).", "r²SCAN+rVV10 single point of a slab in our DFT code, 3 runs (64 to 320 atoms): 36 to 380 s each on 16 vCPUs (Intel Xeon)."]}